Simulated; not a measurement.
{"formula": "Li3TaO4", "space_group": "C2/c", "property": "spin–orbit splittings at the band edges", "method": {"name": "r²SCAN with spin–orbit coupling", "program": "dft", "known_error": "In our tests on 11 semiconductors with no atom heavier than tellurium, r²SCAN's split-off energies were typically 5% under the measured ones (in Carrier and Wei, arXiv:cond-mat/0403409), while its gaps are usually too narrow, and its spin splittings have had only one test against measurement (Sakano et al., arXiv:1205.3005)."}, "notes": ["The bands, and so the gap, were made self-consistent with spin–orbit coupling, with no atom moved.", "The crystal has an inversion, which with time reversal keeps every level twofold, so no band's spins are split.", "Coordinates of k are in the reciprocal axes of the conventional cell.", "The remaining notes are on the crystal's structure and ground state.", "In a wide-gap oxide of Ti, V, Nb, Ta, Mo or W, the gap in r²SCAN is typically 0 to 15% below the measured edge of absorption, by our tests."], "values": {"r²SCAN_gap_without_the_coupling_eV": 5.15, "r²SCAN_gap_with_the_coupling_eV": 5.1, "valence_top_at": "near k = (0.34, 0.34, 0.31)", "conduction_bottom_at": "Γ", "valence_spin_splitting_meV": 0, "valence_spin_splitting_coefficient_α_eV_Å": 0, "conduction_spin_splitting_meV": 0, "conduction_spin_splitting_coefficient_α_eV_Å": 0}, "measured": ["Measured: smallest direct gap 4.85 eV (diffuse reflectance)."], "structure": {"cell": {"a": 8.481, "b": 8.495, "c": 9.28, "beta": 117.08}, "sites": [["Li", "8f", 0.0411, 0.1021, 0.1251], ["Li", "8f", 0.1809, 0.3767, 0.3636], ["Li", "8f", 0.1868, 0.1186, 0.8863], ["Ta", "8f", 0.0796, 0.3583, 0.6248], ["O", "8f", 0.0578, 0.3905, 0.1126], ["O", "8f", 0.0605, 0.1373, 0.6178], ["O", "8f", 0.1657, 0.3761, 0.8625], ["O", "8f", 0.1956, 0.1249, 0.3678]], "relaxed_in": "r²SCAN", "starting_structure": "a measured one from the Crystallography Open Database"}, "ground_state": {"method": "r²SCAN", "program": "dft", "energy_above_hull_meV_per_atom": 0, "magnetic_order": "none"}, "notes_on_the_results": {"notes": ["Without the coupling, neither edge is a threefold level that lies clear of the other bands, so no split-off energy is given."]}, "run_times": {"this_property": ["r²SCAN+SOC single point with band energies (32 atoms, 32 k-points, with a search for the band edges): 11 min on 16 vCPUs (Intel Xeon)."]}}